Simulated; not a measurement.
{"formula": "ThV2O7·2H2O", "space_group": "P-1", "property": "electronic permittivity and Born charges", "method": {"name": "HSE06 perturbation theory, with the ions held, on the structure from r²SCAN", "program": "dft", "known_error": "In our tests of HSE06 on 19 crystals without moments, the electronic permittivity was typically 2% from the measured one, and at worst 35% too low, but no tested crystal was molecular or hydrogen-bonded."}, "notes": ["The indices and the reflectance, at normal incidence, hold well below the gap and above the vibrations, and the polarisability is by Clausius and Mossotti's relation. A single permittivity is a mean over directions, and the single index and the reflectance follow from the mean electronic permittivity. The principal indices are listed lowest first, and the birefringence is their spread.", "Tensors have x along a and y in the plane of a and b, and a Born tensor is that of the atom at its site's listed position, with a row for each direction of the field. An element's sites are numbered in the structure's order.", "The structure's stability wasn't tested in HSE06.", "The values leave out spin–orbit coupling.", "The remaining notes are on the crystal's structure and ground state.", "In our tests on thirteen oxides of pentavalent V, the gap in r²SCAN was from 13% narrower than the measured one to 30% wider, and more often wider."], "structure": {"cell": {"a": 7.037, "b": 7.413, "c": 7.7, "alpha": 77.89, "beta": 74.78, "gamma": 85.45}, "sites": [["Th", "2i", 0.1451, 0.2551, 0.4153], ["V", "2i", 0.2277, 0.7926, 0.2071], ["V", "2i", 0.2925, 0.8371, 0.756], ["O", "2i", 0.1107, 0.5964, 0.3394], ["O", "2i", 0.1206, 0.9524, 0.3399], ["O", "2i", 0.1561, 0.702, 0.6846], ["O", "2i", 0.1681, 0.8438, 0.9912], ["O", "2i", 0.2013, 0.3169, 0.0656], ["O", "2i", 0.2936, 0.0445, 0.6225], ["O", "2i", 0.3135, 0.3964, 0.5915], ["O", "2i", 0.4664, 0.7733, 0.1785], ["O", "2i", 0.4773, 0.2515, 0.2587], ["H", "2i", 0.0972, 0.2866, 0.0164], ["H", "2i", 0.2694, 0.5141, 0.6314], ["H", "2i", 0.327, 0.284, 0.9854], ["H", "2i", 0.401, 0.3294, 0.6648]], "relaxed_in": "r²SCAN", "starting_structure": "a measured one from the Crystallography Open Database"}, "values": {"electronic_permittivity": 3.44, "refractive_index": 1.86, "principal_refractive_indices": [1.803, 1.874, 1.89], "birefringence": 0.087, "reflectance_below_the_gap": 0.09, "electronic_polarisability_Å3_per_formula_unit": 20.3, "electronic_permittivity_tensor": [[3.52, -0.05, -0.02], [-0.05, 3.26, 0.01], [-0.02, 0.01, 3.56]], "born_charges_e": [{"site": "Th", "mean": 6.39, "tensor": [[7.13, -0.16, -0.39], [-0.33, 6.17, 0.14], [0.46, -0.19, 5.87]]}, {"site": "V1", "mean": 4.11, "tensor": [[3.55, -0.02, -0.38], [0.1, 3.45, 0.19], [0.1, 0.02, 5.31]]}, {"site": "V2", "mean": 4.23, "tensor": [[4.4, 0.08, 0.71], [0.14, 3.46, -0.29], [-0.4, 0.14, 4.84]]}, {"site": "O1", "mean": -2.31, "tensor": [[-1.32, -0.5, 0.8], [-0.48, -3.43, 0.98], [0.8, 1.2, -2.19]]}, {"site": "O2", "mean": -2.21, "tensor": [[-1.24, 0.16, 0.58], [0.34, -3.19, -1.28], [0.47, -1.35, -2.2]]}, {"site": "O3", "mean": -2.22, "tensor": [[-3.38, -1.12, -0.97], [-0.87, -2.05, -0.63], [-0.86, -0.6, -1.24]]}, {"site": "O4", "mean": -2.33, "tensor": [[-0.99, -0.08, -0.61], [0, -0.55, -0.29], [-0.72, -0.5, -5.46]]}, {"site": "O5", "mean": -1.19, "tensor": [[-1.31, 0.14, 0.27], [0.07, -0.82, 0.08], [0.12, -0.04, -1.44]]}, {"site": "O6", "mean": -1.92, "tensor": [[-1.12, 0.6, -0.63], [0.69, -2.47, 1.49], [-0.66, 1.6, -2.18]]}, {"site": "O7", "mean": -1.48, "tensor": [[-1.48, 0, -0.46], [-0.09, -1.87, -0.31], [-0.31, -0.15, -1.1]]}, {"site": "O8", "mean": -1.55, "tensor": [[-3.03, 0.46, 0.25], [0.25, -0.61, -0.03], [0.39, -0.06, -1.0]]}, {"site": "O9", "mean": -2.12, "tensor": [[-4.22, 1.09, 0.91], [0.86, -0.98, -0.15], [0.89, -0.24, -1.15]]}, {"site": "H1", "mean": 0.47, "tensor": [[0.73, 0.12, -0.06], [0.05, 0.39, -0.07], [0.07, -0.03, 0.3]]}, {"site": "H2", "mean": 0.76, "tensor": [[0.27, -0.07, -0.06], [-0.42, 1.61, 0.26], [-0.16, 0.29, 0.38]]}, {"site": "H3", "mean": 0.7, "tensor": [[0.96, -0.33, -0.51], [-0.18, 0.42, 0.08], [-0.44, 0.16, 0.71]]}, {"site": "H4", "mean": 0.68, "tensor": [[1.03, -0.39, 0.54], [-0.13, 0.47, -0.17], [0.24, -0.25, 0.55]]}]}, "ground_state": {"method": "r²SCAN", "program": "dft", "energy_above_hull_meV_per_atom": 0, "magnetic_order": "none"}, "run_times": {"this_property": ["HSE06 single point (32 atoms, 8 k-points): 31 s on 16 vCPUs (Intel Xeon).", "HSE06 DFPT permittivity and Born charges with their ground state (32 atoms, 8 k-points, further k-points of its own for the field's response): 2.3 min on 16 vCPUs (Intel Xeon).", "Together these used 45 vCPU-minutes."]}}